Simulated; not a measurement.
{"formula": "MgCdSe2", "space_group": "R3m", "property": "point defect", "of": {"defect": "Dy on Cd's site"}, "method": {"name": "HSE06 supercell at one k-point, with the atoms held where r²SCAN+rVV10 left them after a search in PBEsol, and corrected for its size, with the 4f electrons of Dy held in the core, as many as Dy³⁺ has", "program": "VASP 6.6.1, with our DFT code for the band gap and the permittivities, and pydefect 0.10.1 for the correction", "known_error": "This sort of defect wasn't checked systematically, but donors' levels deeper than 0.1 eV were 0.3 eV from measured ones on average, and anion vacancies' 0.5 eV; any level at which the 4f shell of Dy gains or loses an electron is missing, and so is any charge that needs one."}, "notes": ["Charges from +1 to −1 were calculated, in a supercell of 48 atoms whose images lie 11.3 Å apart. There, at one mean-value k-point, away from Γ, VASP relaxed eleven defect structures with PBEsol, and then, with r²SCAN+rVV10, the best at each charge that the defect held. A relaxation stops, often at its first step in the second functional, once it is predicted to gain under 4 meV more in the first or 8 meV in the second, and that gain is counted. One that runs out of steps may have up to 50 meV left. The size correction (after Kumagai and Oba) uses a static permittivity of 7.9 to 8.1 by axis.", "Only the nearest neighbours are listed, so longer bonds may be left out.", "A shallow level's depth isn't the hybrid's own, since the model takes its mass and permittivity from the study in r²SCAN.", "The remaining notes are on the crystal's structure and ground state.", "The gap in r²SCAN+rVV10 is typically 20 to 30% too narrow, by our tests."], "caution": "Some of these results are doubtful; see the notes after them.", "structure": {"cell": {"a": 4.256, "c": 20.802}, "sites": [["Mg", "3a", 0, 0, 0], ["Cd", "3a", 0, 0, 0.4979], ["Se", "3a", 0, 0, 0.3709], ["Se", "3a", 0, 0, 0.8768]], "relaxed_in": "r²SCAN+rVV10", "starting_structure": "a calculated one from the Alexandria database"}, "values": {"host_band_gap_eV": 2.31, "stable_charges": [1, 0], "transition_levels": [{"charges": "+1/0", "above_valence_band_eV": 2.27, "below_conduction_band_eV": 0.04, "kind": "shallow donor"}]}, "ground_state": {"method": "r²SCAN+rVV10", "program": "our DFT code", "energy_above_hull_meV_per_atom": 15, "magnetic_order": "none"}, "notes_on_the_results": {"notes": ["VASP then ran HSE06 on two of the defect's structures and on the perfect cell, with the atoms held. Those are the states that were stable in r²SCAN or might become so, and the hybrid hasn't tested any other charge. The valence-band top is the perfect cell's highest level, moved by r²SCAN's step from its k-point to the true top, and the gap of 2.3 eV is HSE06's by our DFT code.", "As the Fermi level rises through the gap, the defect's charge goes from +1 to 0. (+1/0) is shallow: no deeper state of its electron was found, and a hydrogen-like model with a calculated band mass of 0.16 free-electron masses binds it by roughly 0.035 eV. No negative state was found to be stable in the gap.", "Counting from the valence-band top, the study from r²SCAN+rVV10's energies, in the same gap, has (+1/0) shallow, about 0.035 eV from the conduction-band bottom by a hydrogen-like model.", "At a charge of +1, it has 4 Se at 2.71 Å, where Cd had 4 Se at 2.64 Å.", "In HSE06 some of the charge is in a band at a charge of 0, so that state is left out.", "The 4f electrons of Dy are held in the core, so any band edge, level or trapping that they would bring is left out. At a charge of −1 the extra electrons spread widely from each of the search's usual starting structures that settled in PBEsol, whose conduction band lies too low. So four distorted starting structures were relaxed again at a k-point where that band lies 0.63 eV higher. The lowest structure that kept those electrons localised was relaxed in r²SCAN+rVV10 at the usual k-point, and kept them there too.", "These further numbers aren't settled. A state at a charge of 0 isn't counted, since some of the charge is in a band. If it is counted, then by HSE06's own states, at +1 and 0, (+1/0) lies 0.56 eV inside the conduction band. The energy of so spread an electron depends on the cell. At its one k-point, the perfect crystal's lowest empty level lies 0.89 eV above the conduction-band bottom, and the electron gains up to 0.10 eV by exchange with itself.", "Another form of this crystal is 1 meV per atom lower, so this one may be unstable to a distortion that this supercell can't hold."]}, "run_times": {"this_property": ["Our DFT code, r²SCAN single point, 2 runs (4 atoms): 6 s (108 k-points) and 9 s (392 k-points) on 4 vCPUs (AMD EPYC).", "Our DFT code, r²SCAN single point with band energies, 3 runs (4 atoms): from 6 s (108 k-points, bands at 3 k-points) to 9 s (108 k-points, bands at 68 k-points) on 4 vCPUs, summing to 21 s.", "Our DFT code, HSE06 single point (4 atoms, 108 k-points): 11 s on 16 vCPUs (Intel Xeon).", "Our DFT code, r²SCAN DFPT Γ-point phonons, permittivity and Born charges with their ground state (4 atoms, 196 k-points, further k-points of its own for the field's response): 69 s on 4 vCPUs (Intel Xeon).", "pydefect, finite-size charge corrections, 12 runs: 2 to 3 s each on 4 vCPUs, summing to 31 s.", "Its runs, timed or not, include those on the perfect crystal, and the semilocal search for the defect's structures."]}}